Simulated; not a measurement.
{"formula": "MnCoNiAl", "space_group": "F-43m", "property": "plasma frequency and Fermi velocity", "method": {"name": "r²SCAN", "program": "The DFT code and BoltzTraP2 26.3.1", "known_error": "In our tests on 28 metals, its plasma frequencies missed the measured ones by 13% in the median and were mostly too high, most of all in the magnets Fe and FeSn, at 1.7 and 2.6 times the measured."}, "notes": ["BoltzTraP2 interpolated the bands from 145 irreducible k-points. The sums over the Fermi surface are at 300 K, without spin–orbit coupling. The plasma frequency is Drude's, unscreened. All electrons are taken to have one mean free path λ, which isn't calculated. Correlations that make electrons heavier are left out.", "These are the figures of the magnetic order that is given, and can change much with that order.", "The remaining notes are on the crystal's structure and ground state.", "r²SCAN can give a metal moments that are too large, or that the real one lacks, and can choose the wrong order."], "values": {"plasma_frequency_eV": 5.53, "rms_fermi_velocity_1e5_m_per_s": 8.38, "resistivity_times_mean_free_path_1e-16_ohm_m2": 13.5, "spin_polarisation_of_current_percent": 100}, "structure": {"cell": {"a": 5.731}, "sites": [["Mn", "4a", 0, 0, 0], ["Co", "4c", 0.25, 0.25, 0.25], ["Ni", "4d", 0.75, 0.75, 0.75], ["Al", "4b", 0.5, 0.5, 0.5]], "relaxed_in": "r²SCAN", "starting_structure": "a calculated one from the Open Quantum Materials Database"}, "ground_state": {"method": "r²SCAN", "program": "dft", "energy_above_hull_meV_per_atom": 0, "magnetic_order": "ferromagnetic"}, "notes_on_the_results": {"notes": ["The mean plasma frequency is 5.53 eV for the majority spin and 0.01 eV for the minority spin, which add in squares. In these sums the two spins have 0.20 and 0.00 states per eV and atom. With one relaxation time, the current's spin polarisation is 100%, in favour of the majority spin."]}, "run_times": {"this_property": ["r²SCAN single point with band energies, 3 runs (4 atoms, 16×16×16 k-mesh, spin-polarised): from 18 s (bands at 145 k-points) to 40 s (bands at 320 k-points) on 4 vCPUs (AMD EPYC), summing to 77 s.", "BoltzTraP2, band interpolation and Boltzmann transport, 2 runs (4 atoms, 6 bands): 12 s (72 irreducible k-points) and 12 s (145 irreducible k-points) on 4 vCPUs (AMD EPYC).", "Together these used 6.7 vCPU-minutes."]}}